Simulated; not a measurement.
{"material": "Pnnm CuSe₂(010) on I4/mcm Fe₂B(001)", "family": "joints between two conductors", "design": {"substrate": "Fe2B", "film": "CuSe2", "fit": 1}, "method": "One abrupt interface between two stoichiometric slabs in vacuum, at 0 K, with the film strained to the substrate. Indices are on the axes of each space group's standard setting. Each crystal was relaxed beforehand in r²SCAN+rVV10 in VASP. The learned potential PET-MAD ranked its faces and endings, and with D3 chose the arrangement, and but for magnetic metals and some other magnets set the film's thinning and inner displacements and each slab's far face, which DFT holds as they are. r²SCAN+rVV10 in our DFT code (PAW, 480 eV, dipole correction) relaxed up to 6 Å on each side of the interface, and the same atoms of each slab alone, for up to three pairs of endings. The values are those of the pair with the highest work of separation less the cost of its two cuts, which is the potential's less what the bare slabs gain in DFT.", "check_against_measurements": {"summary": "The works were compared with published values for 30 pairs. The 6 pairs of solid elements, whose values rest on estimated surface energies, were 0.27 J/m² off (root mean square), but the 24 of a metal on a carbide, nitride or boride, mostly measured as liquid drops and then raised by 28% (the median by which the solid metals' calculated surface energies exceed their liquids' measured surface tensions), were 1.3 J/m² too high on average, and their differences hardly beat predicting none (1.15 against 1.26 J/m²). The work functions of 41 faces, nearly all of elements, were 0.31 eV off, and 0.11 eV too low on average. Works between other compounds, and the distance, are unchecked. About a fifth of the library was added after this comparison: most of its magnets, ordered alloys and semimetals, every crystal of over 24 atoms, and those with Pr, Nd or a noble gas.", "properties": {"work of separation": {"bar": "missed, with an error in a change of 1.18 J/m², against a bar of 0.45 and 1.44 for predicting no change", "least_change_taken_as_resolved": "1.45 J/m²"}, "contact potential": {"bar": "missed, with an error in a change of 0.41 eV, against a bar of 0.30 and 0.82 for predicting no change", "least_change_taken_as_resolved": "0.45 eV"}}}, "warnings": ["Nothing tests how far the two crystals would react in time, or whether this interface could be grown. Other faces, endings or oxygen contents can give very different values."], "caution": "Some of these results are doubtful; see the notes after them.", "substrate": {"formula": "Fe2B", "space_group": "I4/mcm", "lattice_lengths_A": [5.081, 5.081, 4.226], "face": "(001)", "cells_in_the_ending": 1, "outer_planes_before_relaxing": "B, Fe₄ at 1.1 Å, B₂ at 2.1 Å (the cut goes through a plane of B₂, and leaves it partly filled, with B)", "on_the_relaxed_bare_face": "each element's outermost atom lies at a depth of 0.0 Å for B and 0.7 Å for Fe", "bare_work_function_eV": 5.28}, "film": {"formula": "CuSe2", "space_group": "Pnnm", "lattice_lengths_A": [5.006, 6.195, 3.737], "face": "(010)", "cells_in_the_ending": 1, "outer_planes_before_relaxing": "Se, Cu at 0.7 Å, Se at 1.4 Å", "on_the_relaxed_bare_face": "each element's outermost atom lies at a depth of 0.0 Å for Se and 0.9 Å for Cu", "note": "The lattice lengths are the unstrained crystal's, and the bare levels the strained film's.", "bare_work_function_eV": 5.24}, "fit": "4 cells of CuSe₂(010) on 3 of Fe₂B(001), with [100] along [010], in 77.4 Å² and 156 atoms; the film is strained by +2.0% and +1.5% in the plane and −2.0% along its normal", "values": {"work_of_separation_J_per_m2": 2.18, "shortest_distance_across_A": 2.02, "contact_potential_eV": -0.04}, "standard_errors": {}, "definitions": {"work_of_separation_J_per_m2": "The energy to part the interface into two relaxed slabs, with the film still strained.", "shortest_distance_across_A": "The shortest distance between an atom of the substrate and one of the film.", "contact_potential_eV": "The film's work function less the substrate's, on the bare faces that join."}, "search": ["the learned potential PET-MAD, with D3's dispersion, relaxed 30 placings of 3 pairs of endings, and has a work of separation of 3.24 J/m² for this one", "Fe₂B ends, before relaxing and in one cell of its face, in B, Fe₄ at 1.1 Å, B₂ at 2.1 Å (the cut goes through a plane of B₂, and leaves it partly filled, with B)", "CuSe₂ ends, before relaxing and in one cell of its face, in Se, Cu at 0.7 Å, Se at 1.4 Å", "the potential has no spin, and was given Cr in place of Fe", "in the search, ferromagnetic Fe₂B kept its bulk's structure throughout"], "other_endings": ["in the same DFT with Fe₂B ending in Fe₄, B₂ at 1.1 Å, Fe₄ at 2.1 Å, which ranks 0.30 J/m² behind: contact potential +0.48 eV and work of separation 2.28 J/m², with a bare work function of 4.76 eV for Fe₂B and Se–Fe nearest across (its joined cell's furthest atom, of Cu, moved 2.21 Å; less sure, for a rearranged joined cell and a slab that may have changed form)"], "bonding": "shortest distance across 2.02 Å (Se–B, the film's atom first); contacts within 1.17 times their covalent radii and 0.7 Å of both atoms' shortest: Se–B 2.6 per nm² at 2.02–2.13 Å, Cu–B 5.2 per nm² at 2.04–2.31 Å, Se–Fe 18.1 per nm² at 2.32–2.56 Å, Cu–Fe 7.7 per nm² at 2.50–2.83 Å", "structure": {"cell_A": [[5.081, 0.0, 0.0], [0.0, 15.243, 0.0], [0.0, 0.0, 38.4]], "symbols": "B Fe Fe Fe Fe B B Fe Fe Fe Fe B B Fe Fe Fe Fe B B Fe Fe Fe Fe B B Fe Fe Fe Fe B B Fe Fe Fe Fe B B Fe Fe Fe Fe B B Fe Fe Fe Fe B B Fe Fe Fe Fe B B Fe Fe Fe Fe B B Fe Fe Fe Fe B B Fe Fe Fe Fe B B Fe Fe Fe Fe B B Fe Fe Fe Fe B B Fe Fe Fe Fe B B Fe Fe Fe Fe B B Fe Fe Fe Fe B B Fe Fe Fe Fe B Se Cu Se Se Cu Se Se Cu Se Se Cu Se Se Cu Se Se Cu Se Se Cu Se Se Cu Se Se Cu Se Se Cu Se Se Cu Se Se Cu Se Se Cu Se Se Cu Se Se Cu Se Se Cu Se", "substrate_atoms": 108, "positions_from_the_learned_potential_A": [[0.0, 0.0, 7.01], [4.23, 3.39, 8.06], [0.85, 1.69, 8.06], [1.69, 4.23, 8.06], [3.39, 0.85, 8.06], [2.54, 2.54, 9.12], [0.0, 0.0, 9.12], [1.69, 0.85, 10.18], [3.39, 4.23, 10.18], [4.23, 1.69, 10.18], [0.85, 3.39, 10.18], [0.0, 5.08, 11.23], [2.54, 2.54, 11.23], [4.23, 3.39, 12.29], [0.85, 1.69, 12.29], [1.69, 4.23, 12.29], [3.39, 0.85, 12.29], [2.54, 2.54, 13.35], [0.0, 5.08, 13.35], [1.69, 0.85, 14.4], [3.39, 4.23, 14.4], [4.23, 1.69, 14.4], [0.85, 3.39, 14.4], [0.0, 5.08, 15.46], [2.54, 2.54, 15.46], [4.23, 3.39, 16.51], [0.85, 1.69, 16.51], [1.69, 4.23, 16.51], [3.39, 0.85, 16.51], [2.54, 2.54, 17.57], [0.0, 5.08, 17.57], [1.69, 0.85, 18.63], [3.39, 4.23, 18.63], [4.23, 1.69, 18.63], [0.85, 3.39, 18.63], [2.54, 2.54, 19.68], [0.0, 5.08, 7.01], [4.23, 8.47, 8.06], [0.85, 6.77, 8.06], [1.69, 9.31, 8.06], [3.39, 5.93, 8.06], [2.54, 7.62, 9.12], [0.0, 5.08, 9.12], [1.69, 5.93, 10.18], [3.39, 9.31, 10.18], [4.23, 6.77, 10.18], [0.85, 8.47, 10.18], [0.0, 10.16, 11.23], [2.54, 7.62, 11.23], [4.23, 8.47, 12.29], [0.85, 6.77, 12.29], [1.69, 9.31, 12.29], [3.39, 5.93, 12.29], [2.54, 7.62, 13.35], [0.0, 10.16, 13.35], [1.69, 5.93, 14.4], [3.39, 9.31, 14.4], [4.23, 6.77, 14.4], [0.85, 8.47, 14.4], [0.0, 10.16, 15.46], [2.54, 7.62, 15.46], [4.23, 8.47, 16.51], [0.85, 6.77, 16.51], [1.69, 9.31, 16.51], [3.39, 5.93, 16.51], [2.54, 7.62, 17.57], [0.0, 10.16, 17.57], [1.69, 5.93, 18.63], [3.39, 9.31, 18.63], [4.23, 6.77, 18.63], [0.85, 8.47, 18.63], [2.54, 7.62, 19.68], [0.0, 10.16, 7.01], [4.23, 13.55, 8.06], [0.85, 11.85, 8.06], [1.69, 14.39, 8.06], [3.39, 11.01, 8.06], [2.54, 12.7, 9.12], [0.0, 10.16, 9.12], [1.69, 11.01, 10.18], [3.39, 14.39, 10.18], [4.23, 11.85, 10.18], [0.85, 13.55, 10.18], [0.0, 15.24, 11.23], [2.54, 12.7, 11.23], [4.23, 13.55, 12.29], [0.85, 11.85, 12.29], [1.69, 14.39, 12.29], [3.39, 11.01, 12.29], [2.54, 12.7, 13.35], [0.0, 15.24, 13.35], [1.69, 11.01, 14.4], [3.39, 14.39, 14.4], [4.23, 11.85, 14.4], [0.85, 13.55, 14.4], [0.0, 15.24, 15.46], [2.54, 12.7, 15.46], [4.23, 13.55, 16.51], [0.85, 11.85, 16.51], [1.69, 14.39, 16.51], [3.39, 11.01, 16.51], [2.54, 12.7, 17.57], [0.0, 15.24, 17.57], [1.69, 11.01, 18.63], [3.39, 14.39, 18.63], [4.23, 11.85, 18.63], [0.85, 13.55, 18.63], [2.54, 12.7, 19.68], [3.13, 2.16, 31.39], [1.77, 4.07, 30.5], [0.07, 2.16, 30.16], [2.72, 4.07, 28.26], [4.3, 2.16, 27.65], [0.8, 4.06, 26.92], [3.43, 2.19, 25.32], [1.7, 4.13, 24.68], [0.23, 2.1, 23.95], [2.41, 4.18, 22.41], [1.49, 2.24, 21.36], [4.4, 3.24, 20.53], [3.13, 5.97, 31.39], [1.77, 7.88, 30.5], [0.07, 5.97, 30.16], [2.72, 7.88, 28.26], [4.3, 5.97, 27.65], [0.8, 7.87, 26.92], [3.41, 6.01, 25.32], [1.72, 7.89, 24.57], [0.19, 5.98, 23.91], [2.93, 7.93, 22.45], [2.96, 5.99, 20.92], [0.49, 6.78, 20.52], [3.13, 9.78, 31.39], [1.77, 11.69, 30.5], [0.07, 9.78, 30.16], [2.72, 11.69, 28.26], [4.3, 9.78, 27.65], [0.8, 11.68, 26.92], [3.37, 9.89, 25.22], [1.52, 11.7, 24.61], [0.18, 9.82, 23.84], [2.09, 11.79, 21.41], [2.2, 9.41, 20.83], [4.9, 10.14, 20.23], [3.13, 13.59, 31.39], [1.77, 0.26, 30.5], [0.07, 13.59, 30.16], [2.72, 0.26, 28.26], [4.3, 13.6, 27.65], [0.8, 0.25, 26.92], [3.16, 13.47, 25.07], [1.77, 0.28, 24.66], [4.92, 13.38, 23.51], [2.35, 0.28, 22.35], [3.66, 13.61, 21.34], [0.0, 15.19, 20.21]], "relaxed_positions_A": [[0.0, 0.0, 7.01], [4.23, 3.39, 8.06], [0.85, 1.69, 8.06], [1.69, 4.23, 8.06], [3.39, 0.85, 8.06], [2.54, 2.54, 9.12], [0.0, 0.0, 9.12], [1.69, 0.85, 10.18], [3.39, 4.23, 10.18], [4.23, 1.69, 10.18], [0.85, 3.39, 10.18], [0.0, 5.08, 11.23], [2.54, 2.54, 11.23], [4.23, 3.39, 12.29], [0.85, 1.69, 12.29], [1.69, 4.23, 12.29], [3.39, 0.85, 12.29], [2.54, 2.54, 13.35], [0.0, 5.08, 13.35], [1.69, 0.84, 14.4], [3.4, 4.24, 14.41], [4.25, 1.68, 14.4], [0.84, 3.39, 14.41], [0.0, 5.07, 15.5], [2.55, 2.54, 15.41], [4.23, 3.35, 16.52], [0.89, 1.7, 16.52], [1.71, 4.2, 16.53], [3.37, 0.86, 16.52], [2.57, 2.54, 17.64], [0.0, 5.07, 17.47], [1.7, 0.82, 18.66], [3.42, 4.32, 18.61], [4.27, 1.55, 18.65], [0.88, 3.44, 18.7], [2.62, 2.55, 19.45], [0.0, 5.08, 7.01], [4.23, 8.47, 8.06], [0.85, 6.77, 8.06], [1.69, 9.31, 8.06], [3.39, 5.93, 8.06], [2.54, 7.62, 9.12], [0.0, 5.08, 9.12], [1.69, 5.93, 10.18], [3.39, 9.31, 10.18], [4.23, 6.77, 10.18], [0.85, 8.47, 10.18], [0.0, 10.16, 11.23], [2.54, 7.62, 11.23], [4.23, 8.47, 12.29], [0.85, 6.77, 12.29], [1.69, 9.31, 12.29], [3.39, 5.93, 12.29], [2.54, 7.62, 13.35], [0.0, 10.16, 13.35], [1.68, 5.92, 14.4], [3.39, 9.32, 14.4], [4.24, 6.76, 14.4], [0.84, 8.48, 14.4], [-0.01, 10.16, 15.5], [2.53, 7.62, 15.4], [4.2, 8.43, 16.49], [0.85, 6.79, 16.51], [1.69, 9.28, 16.52], [3.36, 5.93, 16.49], [2.5, 7.62, 17.59], [0.0, 10.15, 17.41], [1.62, 5.91, 18.62], [3.4, 9.32, 18.54], [4.16, 6.7, 18.61], [0.81, 8.56, 18.73], [2.55, 7.67, 19.46], [0.0, 10.16, 7.01], [4.23, 13.55, 8.06], [0.85, 11.85, 8.06], [1.69, 14.39, 8.06], [3.39, 11.01, 8.06], [2.54, 12.7, 9.12], [0.0, 10.16, 9.12], [1.69, 11.01, 10.18], [3.39, 14.39, 10.18], [4.23, 11.85, 10.18], [0.85, 13.55, 10.18], [0.0, 15.24, 11.23], [2.54, 12.7, 11.23], [4.23, 13.55, 12.29], [0.85, 11.85, 12.29], [1.69, 14.39, 12.29], [3.39, 11.01, 12.29], [2.54, 12.7, 13.35], [0.0, 15.24, 13.35], [1.68, 11.0, 14.41], [3.4, 14.4, 14.41], [4.25, 11.85, 14.4], [0.84, 13.56, 14.4], [0.01, 15.23, 15.51], [2.54, 12.7, 15.37], [4.21, 13.51, 16.52], [0.88, 11.87, 16.55], [1.74, 14.35, 16.53], [3.34, 11.03, 16.52], [2.54, 12.68, 17.72], [0.02, 15.22, 17.4], [1.62, 11.0, 18.78], [3.49, 14.39, 18.69], [4.29, 11.83, 18.59], [0.87, 13.62, 18.7], [2.62, 12.74, 19.56], [3.13, 2.16, 31.37], [1.77, 4.06, 30.48], [0.07, 2.16, 30.14], [2.73, 4.07, 28.24], [4.31, 2.16, 27.63], [0.8, 4.06, 26.9], [3.44, 2.2, 25.31], [1.71, 4.12, 24.64], [0.21, 2.13, 23.9], [2.33, 4.23, 22.33], [1.56, 2.24, 21.16], [4.34, 3.2, 20.51], [3.13, 5.97, 31.37], [1.77, 7.87, 30.48], [0.07, 5.97, 30.14], [2.73, 7.88, 28.24], [4.31, 5.97, 27.63], [0.8, 7.87, 26.9], [3.38, 6.01, 25.29], [1.7, 7.88, 24.57], [0.15, 5.97, 23.87], [2.94, 7.99, 22.47], [2.86, 6.14, 20.89], [0.4, 6.78, 20.52], [3.13, 9.78, 31.37], [1.77, 11.69, 30.48], [0.07, 9.78, 30.14], [2.73, 11.69, 28.24], [4.31, 9.78, 27.63], [0.8, 11.68, 26.9], [3.41, 9.9, 25.21], [1.59, 11.68, 24.61], [0.22, 9.82, 23.83], [2.05, 11.92, 21.32], [2.26, 9.42, 20.76], [4.82, 10.15, 20.29], [3.13, 13.59, 31.37], [1.77, 0.25, 30.48], [0.07, 13.59, 30.14], [2.73, 0.26, 28.24], [4.31, 13.59, 27.63], [0.8, 0.25, 26.9], [3.16, 13.52, 25.09], [1.69, 0.26, 24.61], [4.94, 13.42, 23.56], [2.43, 0.37, 22.34], [3.66, 13.65, 21.41], [0.07, 15.17, 20.34]], "largest_force_eV_per_A": 0.061}, "notes_on_the_results": {"warnings": ["The joined cell has rearranged, moving an atom of Cu in CuSe₂ by 2.8 Å, and another search could end elsewhere.", "The crystals have begun to react or mix, and the values include that. These atoms have lost at least half of their shortest bonds to their own crystal, and are bonded to the other: 1 Se of CuSe₂ (from Se to B)."]}, "run_times": ["structure search with the learned potential PET-MAD and D3 (156 atoms): 273 s on 16 vCPUs (Intel Xeon).", "r²SCAN+rVV10 relaxation of a slab in our DFT code, 6 runs (48 to 156 atoms): 73 to 3,685 s each on 16 vCPUs (AMD EPYC, Intel Xeon).", "r²SCAN+rVV10 single point of a slab in our DFT code, 4 runs (48 to 156 atoms): 56 to 952 s each on 16 vCPUs (AMD EPYC, Intel Xeon).", "r²SCAN+rVV10 single point of a slab in our DFT code (156 atoms): 343 s on 60 vCPUs (AMD EPYC).", "r²SCAN+rVV10 single point of a slab in our DFT code, with no result as it stopped with an error, 2 runs: 1,014 to 1,369 s each on 16 vCPUs (Intel Xeon)."]}